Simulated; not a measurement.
{"formula": "Bi2Si3O9", "space_group": "P6_3/m", "property": "vacancy", "of": {"defect": "Bi vacancy", "charge": 0}, "method": {"name": "r²SCAN supercell, relaxed in a fixed cell", "program": "dft", "known_error": "In 25 pure metals the vacancy's energy was 0.3 eV from the measured one on average and up to 1.1 eV off, and five vacancies other than O's in compounds with a gap were 0.2 to 1.1 eV too low; no alloy or metallic compound was checked, and of magnetic compounds only two oxides, whose O vacancies were 0.3 and 0.9 eV too high."}, "notes": ["Only the neutral defect was calculated, though in a crystal with a gap a charged one may cost less.", "The values leave out spin–orbit coupling.", "The remaining notes are on the crystal's structure and ground state.", "With spin–orbit coupling a gap in r²SCAN is usually too narrow, so it needn't be nearer the real one than the gap without."], "structure": {"cell": {"a": 6.844, "c": 9.51}, "sites": [["Bi", "4f", "1/3", "2/3", 0.0252], ["Si", "6h", 0.2793, 0.0653, 0.25], ["O", "6h", 0.0565, 0.8102, 0.25], ["O", "12i", 0.0787, 0.6632, 0.6086]], "relaxed_in": "r²SCAN", "starting_structure": "a calculated one from the Materials Project"}, "values": {"formation_energy_with_its_atom_put_in_its_element_eV": null, "element_as": null, "change_of_net_moment_muB": null}, "ground_state": {"method": "r²SCAN", "program": "dft", "energy_above_hull_meV_per_atom": 3, "magnetic_order": "none"}, "notes_on_the_results": {"notes": ["Its energy isn't settled. Of the 46 atoms over 5.0 Å away, it moves 1 by more than the 0.5 Å that is allowed. The largest such move is O's 0.57 Å, so the supercell may be too small for it, or the crystal unstable. In a supercell of 84 atoms that repeats every 11.7 Å, the calculation gave 8.43 eV for the vacancy, against rhombohedral Bi (space group R-3m). The cell's net moment changed by 1.00 μB. A lone vacancy's energy in this crystal may be very different, so nothing here counts as a value. A learned potential (PET-OMat) gave DFT its first guess. Three further starting structures for DFT had a new bond between two of the vacancy's anions. Those gave no clearly lower form.", "The remaining notes are on the crystal's structure and ground state.", "Without spin–orbit coupling, a wide gap in r²SCAN of an oxide of Bi is typically within about 10% of the measured edge of absorption."]}, "run_times": {"this_property": ["The learned potential PET-OMat, relaxations of a supercell with a vacancy (83 atoms, 1 defect position): 2.1 min on 16 vCPUs (AMD EPYC).", "r²SCAN relaxation in a fixed cell, 13 runs (9 k-points): from 28 s (83 atoms, 8 steps) to 2.7 min (83 atoms, spin-polarised, 9 steps) on 16 vCPUs (AMD EPYC), summing to 16 min.", "r²SCAN single point, 20 runs (83 atoms, spin-polarised): from 29 s to 2.0 min (both of those: 9 k-points) on 16 vCPUs (AMD EPYC), summing to 18 min.", "r²SCAN single point, 2 runs (28 atoms): 9 s (3×3×3 k-mesh) and 10 s (48 k-points) on 4 vCPUs (AMD EPYC).", "Together these used 9.8 vCPU-hours.", "Its runs, timed or not, include those on the perfect crystal, but not any shared ones behind its element's energy."]}}